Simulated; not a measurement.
{"formula": "C3H6Br2Cu2N6", "space_group": "P2_1/m", "property": "electric field gradients and quadrupole couplings", "method": {"name": "r²SCAN+rVV10", "program": "dft", "known_error": "In our tests on 74 crystals, 83 quadrupole couplings of various elements lay typically 10% from the measured ones, and within 25% four times in five, though small ones can be far off."}, "notes": ["The gradients are for atoms at rest. Vzz is the tensor's principal value of largest size. A coupling is the size of eQVzz/h, for the isotope's tabulated quadrupole moment Q (Stone, IAEA, INDC(NDS)-0833, 2021). A site's number counts its element's sites in the structure's order.", "Our tests had no ²H, and no ¹⁴N in a molecule. Where water or a CH₃, NH₃ or NH₄ group turns, a measured coupling is an average, and can be far smaller.", "The remaining notes are on the crystal's structure and ground state.", "r²SCAN binds monovalent Cu in halides too weakly against divalent Cu and the metal, by 0.3 to 0.5 eV for each Cu atom in our tests against measurement. So it makes the real CuCl, CuBr and CuI unstable, and halides with less Cu too stable.", "r²SCAN+rVV10 puts Cu's and Ag's filled d levels too high, so such a compound's gap is typically 0.6 to 1.1 eV too narrow, and can close."], "caution": "Some of these results are doubtful; see the notes after them.", "values": {"sites": {"Cu": {"Vzz_1e21_V_per_m2": -6.29, "asymmetry": 0.49, "Vzz_axis": "towards a neighbouring N", "isotope": "63Cu", "quadrupole_coupling_size_MHz": 33.4, "highest_NQR_line_MHz": 17.4}, "C1": {"Vzz_1e21_V_per_m2": 2.48, "asymmetry": 0.08}, "C2": {"Vzz_1e21_V_per_m2": 2.7, "asymmetry": 0.33}, "N1": {"Vzz_1e21_V_per_m2": -7.92, "asymmetry": 0.26, "isotope": "14N", "quadrupole_coupling_size_MHz": 3.92, "highest_NQR_line_MHz": 3.19}, "N2": {"Vzz_1e21_V_per_m2": -6.0, "asymmetry": 0.93, "isotope": "14N", "quadrupole_coupling_size_MHz": 2.97, "highest_NQR_line_MHz": 2.92}, "N3": {"Vzz_1e21_V_per_m2": -7.97, "asymmetry": 0.22, "isotope": "14N", "quadrupole_coupling_size_MHz": 3.94, "highest_NQR_line_MHz": 3.17}, "N4": {"Vzz_1e21_V_per_m2": 5.39, "asymmetry": 0.04, "isotope": "14N", "quadrupole_coupling_size_MHz": 2.66, "highest_NQR_line_MHz": 2.02}, "H1": {"Vzz_1e21_V_per_m2": 3.63, "asymmetry": 0.18, "isotope": "2H", "quadrupole_coupling_size_MHz": 0.251, "highest_NQR_line_MHz": 0.2}, "H2": {"Vzz_1e21_V_per_m2": 3.61, "asymmetry": 0.17, "isotope": "2H", "quadrupole_coupling_size_MHz": 0.25, "highest_NQR_line_MHz": 0.198}, "H3": {"Vzz_1e21_V_per_m2": 3.56, "asymmetry": 0.18, "isotope": "2H", "quadrupole_coupling_size_MHz": 0.246, "highest_NQR_line_MHz": 0.196}, "Br": {"Vzz_1e21_V_per_m2": 13.1, "asymmetry": 0.77, "isotope": "79Br", "quadrupole_coupling_size_MHz": 97.4, "highest_NQR_line_MHz": 53.3}}}, "structure": {"cell": {"a": 3.742, "b": 16.17, "c": 7.446, "beta": 99.51}, "sites": [["Cu", "4f", 0.1691, 0.0692, 0.0273], ["C", "2e", 0.1841, 0.25, 0.0767], ["C", "4f", 0.0186, 0.1803, 0.3173], ["N", "2e", 0.2871, 0.25, 0.9137], ["N", "2e", 0.96, 0.25, 0.4031], ["N", "4f", 0.0386, 0.6094, 0.6006], ["N", "4f", 0.1321, 0.1761, 0.1532], ["H", "4f", 0.0354, 0.5553, 0.6679], ["H", "4f", 0.1546, 0.6114, 0.4875], ["H", "4f", 0.3473, 0.196, 0.8571], ["Br", "4f", 0.398, 0.5559, 0.2039]], "relaxed_in": "r²SCAN+rVV10", "starting_structure": "a measured one from the Crystallography Open Database"}, "ground_state": {"method": "r²SCAN+rVV10", "program": "dft", "energy_above_hull_meV_per_atom": 50, "magnetic_order": "none"}, "notes_on_the_results": {"notes": ["By Löwdin's projections, Cu's d orbitals hold 9.86 electrons, and dxy + dx²−y² − (dxz + dyz)/2 − dz² is +0.04, with z along the axis of Vzz. These counts move charge from anions to cations, so they compare only between sites with like neighbours, and to about 0.03 electron. A positive imbalance makes Vzz more positive, but uneven p orbitals, which aren't counted, often outweigh it.", "Where the asymmetry is near 1, Vzz's sign and axis say little.", "The remaining notes are on the crystal's structure and ground state.", "Its volume ends 5% smaller than in the measured structure from which it began. The calculation leaves out thermal and zero-point expansion."]}, "run_times": {"this_property": ["r²SCAN+rVV10 single point with electric field gradients (38 atoms, 100 k-points): 18 s on 16 vCPUs (AMD EPYC).", "r²SCAN+rVV10 single point (38 atoms, 100 k-points): 33 s on 16 vCPUs (AMD EPYC).", "Together these used 14 vCPU-minutes."]}}